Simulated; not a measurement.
{"conductor": "TiC (rock salt)", "boundary": "Σ3 (110) twist boundary", "disorientation_deg": 60.0, "series": ["The resistance of grain boundaries in TiC (rock salt): twist on (110)", "The resistance of the Σ3 (110) twist boundary in cubic conductors"], "method": "Landauer transmission at zero bias between two semi-infinite perfect crystals, from plane-wave PAW DFT in our DFT code, in r²SCAN, PBEsol and LAK (the meta-GGA of Lebeda, Aschebrock and Kümmel), all on one structure. The junction's potential comes from a slab of 272 atoms, with about 25 Å or more of each crystal, k-points that span 57 Å or more, Fermi–Dirac occupations at 300 K and no search for lower electronic states. Each crystal's potential comes from a bulk run of its own. The plane waves fade out smoothly around 390 eV in r²SCAN, 390 eV in PBEsol and 570 eV in LAK. The conductance per area, G, is averaged over the electrons' energies at 300 K, with the atoms at rest, and is summed over 2,273 inequivalent k-points in r²SCAN, which the program refined. With G₁ and G₂ the perfect crystals' ballistic conductances, the specific resistance is 1/G − (1/G₁ + 1/G₂)/2, a formula that takes the arriving electrons' directions to be randomised. 1 fΩ m² is 10⁻¹⁵ Ω m². In r²SCAN, PBEsol and LAK we left out the program's second self-consistent run, at 300 K and on refined k-points.", "structure_found_by": "The clean boundary is flat, ordered and at 0 K. 3,638 trials on interatomic potentials, ranked by the learned potential PET-MAD, proposed its forms, at the crystal's own composition. r²SCAN relaxed the best in a periodic bicrystal, whose boundaries are about 14 Å apart, and this is the lowest that ended soundly, or the simplest that ties with it. It was then set between two perfect crystals at r²SCAN's lattice, which were held at the offset of that bicrystal's grains, and r²SCAN relaxed the 21 Å between them again, in a slab with about 7 Å or more of each.", "tests": "On 15 ordered grain boundaries in 11 conductors, 25 Å of each crystal in the slab changed the resistance by at most 0.5%. Relaxing a region about 10 Å thicker around each of those boundaries changed its resistance by at most 2%. As a second code, SIESTA with TBtrans repeated 200 of our smaller ordered boundaries in PBEsol, on the same structures and by the same formula. Of those, 95 had a guest, and 183 were drawn at random. It gave no result on 2 more. Our DFT code's whole resistance differed from SIESTA's by a median 1.3%, and by at most 20%.", "lab_check": "We found no usable measurement of the resistance of a boundary or fault in such a compound. On elemental metals' clean boundaries this method missed its lab check, as in earlier studies, since real polycrystals resisted up to several times as much.", "results": {"r²SCAN": {"specific_resistance_fOhm_m2": 29.2, "conductance_per_fOhm_m2": 0.03095, "perfect_crystal's_ballistic_conductance_per_fOhm_m2": 0.319, "percent_of_channels_reflected": 90.3, "percent_that_must_reflect_for_want_of_a_channel_at_the_same_wavevector_of_this_cell": 40.0, "program's_estimate_of_the_k_sum's_error_in_the_conductance_percent": 0.9}, "PBEsol": {"specific_resistance_fOhm_m2": 25.3, "conductance_per_fOhm_m2": 0.03516, "perfect_crystal's_ballistic_conductance_per_fOhm_m2": 0.32, "percent_of_channels_reflected": 89.0, "percent_that_must_reflect_for_want_of_a_channel_at_the_same_wavevector_of_this_cell": 40.0, "program's_estimate_of_the_k_sum's_error_in_the_conductance_percent": 0.9}, "LAK": {"specific_resistance_fOhm_m2": 29.8, "conductance_per_fOhm_m2": 0.03042, "perfect_crystal's_ballistic_conductance_per_fOhm_m2": 0.323, "percent_of_channels_reflected": 90.6, "percent_that_must_reflect_for_want_of_a_channel_at_the_same_wavevector_of_this_cell": 39.0, "program's_estimate_of_the_k_sum's_error_in_the_conductance_percent": 0.9}}, "range_across_methods_as_percent_of_their_mean": 15.9, "resistivity_that_one_such_boundary_across_a_line_every_10_nm_would_add_uOhm_cm": {"r²SCAN": 292, "PBEsol": 253, "LAK": 298}, "copper_calculated_likewise": {"boundary": "Σ5 (210)[001] symmetric tilt boundary", "specific_resistance_fOhm_m2": {"r²SCAN": 0.142, "PBEsol": 0.14, "LAK": 0.146}, "this_boundary's_over_that": {"r²SCAN": 210, "PBEsol": 180, "LAK": 200}}, "the_boundary": {"about": "In r²SCAN, for the clean boundary in the periodic bicrystal. A bond joins unlike atoms within 2.7 Å. An atom is disturbed if its neighbours lie, as a root mean square, over a tenth of the shortest bond from their places in either grain.", "lattice_constants_A": [4.328, 4.328, 4.328], "energy_J_m2": 2.866, "excess_volume_A3_per_A2": 0.15, "repeat's_area_A2": 39.7, "the_boundary's_plane_is": "no mirror or glide plane", "disturbed_atoms_per_nm2": 65.4, "net_bonds_missing_per_nm2": 10.1, "shortest_distances_A": {"bicrystal": {"C–C": 1.47, "C–Ti": 1.98, "Ti–Ti": 2.76}, "bulk": {"C–C": 3.06, "C–Ti": 2.16, "Ti–Ti": 3.06}}}, "its_electrons": {"method": "r²SCAN", "percent_reflected_at_0.15_eV_below_the_Fermi_level_at_it_and_0.15_eV_above": [95, 90, 87], "least_and_most_Bader_charge_e": {"between_the_crystals": {"C": [-1.9, -0.95], "Ti": [1.44, 1.79]}, "in_the_lower_crystal": {"C": -1.79, "Ti": 1.79}}}, "structure": {"repeat_in_the_plane_A": [[5.3002, 0.0, 0.0], [0.0, 7.4956, 0.0]], "lower_crystal": {"fills_the_heights_below_A": 4.209, "vectors_A": [[-1.7667, -2.4985, 0.0], [3.5334, -2.4985, 0.0], [-0.8834, 2.4985, 1.53]], "atoms_A": [["Ti", 2.208, 1.249, 6.504], ["C", 3.975, 0.0, 9.564]]}, "atoms_between_A": [["C", 1.325, 0.0, 4.969], ["C", 4.859, 4.997, 4.969], ["C", 3.091, 2.498, 4.968], ["Ti", 3.091, 6.247, 4.971], ["Ti", 1.326, 3.747, 4.971], ["Ti", 4.858, 1.249, 4.972], ["C", 0.442, 2.498, 6.501], ["C", 3.975, 0.002, 6.499], ["C", 2.209, 4.996, 6.499], ["Ti", 2.209, 1.251, 6.492], ["Ti", 0.44, 6.246, 6.486], ["Ti", 3.975, 3.747, 6.493], ["Ti", 3.088, 6.246, 8.012], ["Ti", 1.329, 3.742, 8.018], ["C", 4.857, 4.998, 8.027], ["C", 3.093, 2.496, 8.032], ["C", 1.324, 0.0, 8.035], ["Ti", 4.855, 1.251, 8.023], ["Ti", 0.421, 6.251, 9.493], ["Ti", 3.993, 3.728, 9.531], ["Ti", 2.203, 1.256, 9.53], ["C", 2.205, 4.987, 9.566], ["C", 3.982, 0.009, 9.568], ["C", 0.442, 2.503, 9.584], ["Ti", 3.046, 6.239, 11.019], ["Ti", 1.369, 3.758, 11.057], ["C", 4.865, 4.975, 11.075], ["Ti", 4.847, 1.227, 11.098], ["C", 1.317, 0.016, 11.114], ["C", 3.094, 2.502, 11.137], ["Ti", 0.363, 6.156, 12.448], ["Ti", 2.227, 1.223, 12.494], ["Ti", 3.98, 3.821, 12.556], ["C", 2.176, 5.061, 12.581], ["C", 4.031, 0.033, 12.697], ["C", 0.441, 2.452, 12.995], ["Ti", 3.095, 6.312, 13.972], ["C", 0.945, 1.877, 14.254], ["Ti", 1.44, 4.063, 14.284], ["C", 4.764, 5.059, 14.292], ["C", 2.114, 0.973, 14.678], ["Ti", 4.09, 1.969, 14.687], ["C", 3.595, 4.155, 14.717], ["Ti", 0.444, 7.215, 14.998], ["C", 3.091, 3.58, 15.975], ["C", 1.381, 5.999, 16.273], ["C", 4.825, 0.971, 16.389], ["Ti", 1.329, 2.211, 16.415], ["Ti", 4.876, 4.809, 16.476], ["Ti", 3.013, 7.372, 16.522], ["C", 0.443, 3.53, 17.833], ["C", 3.967, 6.016, 17.857], ["Ti", 2.196, 4.805, 17.872], ["C", 2.214, 1.056, 17.895], ["Ti", 4.018, 2.274, 17.913], ["Ti", 0.395, 7.288, 17.951], ["C", 3.092, 3.528, 19.387], ["C", 1.331, 6.023, 19.403], ["C", 4.854, 1.045, 19.405], ["Ti", 1.342, 2.304, 19.44], ["Ti", 4.853, 4.776, 19.44], ["Ti", 3.07, 7.276, 19.477], ["C", 3.973, 6.031, 20.935], ["C", 0.442, 3.535, 20.938], ["Ti", 3.978, 2.29, 20.953], ["Ti", 2.204, 4.78, 20.947], ["C", 2.207, 1.034, 20.943], ["Ti", 0.437, 7.281, 20.958], ["C", 4.858, 1.035, 22.472], ["C", 3.092, 3.533, 22.47], ["C", 1.324, 6.029, 22.471], ["Ti", 3.09, 7.281, 22.484], ["Ti", 1.324, 2.284, 22.477], ["Ti", 4.858, 4.78, 22.479], ["C", 2.207, 1.034, 24.002], ["C", 0.44, 3.533, 24.003], ["C", 3.974, 6.032, 24.001], ["Ti", 0.44, 7.28, 23.999], ["Ti", 3.975, 2.284, 23.999], ["Ti", 2.207, 4.782, 23.998]], "upper_crystal": {"fills_the_heights_above_A": 24.762, "vectors_A": [[1.7667, -2.4985, 0.0], [3.5334, 2.4985, 0.0], [-2.6501, 0.0, 1.53]], "atoms_A": [["Ti", 5.741, 7.28, 20.937], ["C", 7.507, 8.53, 23.997]]}}, "run_times": ["r²SCAN relaxation between two leads, in our DFT code (140 atoms): 255 s on 32 vCPUs (Intel Xeon).", "r²SCAN transmission in our DFT code (272 atoms): 390 s on one H100.", "PBEsol transmission in our DFT code, in which at least one calculation stopped for want of memory (272 atoms): 777 s on 32 vCPUs (AMD EPYC).", "PBEsol transmission in our DFT code (272 atoms): 374 s on one H100.", "LAK transmission in our DFT code, in which at least one calculation stopped for want of memory: 230 s on 32 vCPUs (AMD EPYC).", "LAK transmission in our DFT code (272 atoms): 646 s on one H100."]}